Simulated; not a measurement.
{"formula": "Fe5Ir", "space_group": "P4/mmm", "property": "magnetic moments under pressure", "method": {"name": "r²SCAN, from cells of slightly less and more volume with the shape and atoms relaxed, at 0 K", "program": "dft", "known_error": "In our tests of r²SCAN on three strongly magnetic metals, the net moment's fall with pressure was within 12% of the measured one in two of them, but three times too small in YFe₂, and in 29 crystals whose d ln m/d ln V was 1 or more, another meta-GGA found no magnetic order in half, and typically differed by a factor of two in the rest."}, "notes": ["The values leave out spin–orbit coupling.", "The remaining notes are on the crystal's structure and ground state.", "r²SCAN puts the magnetic metals Cr, Fe and Co too low in energy beside many of their compounds, so one that has been made can seem unstable, most of all where that element is among its competing phases.", "The magnetic orders were compared without spin–orbit coupling, which is strong on Ir, and can change which is lowest.", "r²SCAN can give a metal moments that are too large, or that the real one lacks, and can choose the wrong order."], "caution": "The crystal's structure or ground state is in some doubt; see the notes after the results.", "structure": {"cell": {"a": 2.912, "c": 8.742}, "sites": [["Fe", "1a", 0, 0, 0], ["Fe", "2g", 0, 0, 0.3225], ["Fe", "2h", 0.5, 0.5, 0.1606], ["Ir", "1d", 0.5, 0.5, 0.5]], "relaxed_in": "r²SCAN", "starting_structure": "a calculated one from the Alexandria database"}, "values": {"log_moment_slope_with_log_volume": 0.52, "hydrostatic_bulk_modulus_GPa": 198}, "ground_state": {"method": "r²SCAN", "program": "dft", "energy_above_hull_meV_per_atom": 22, "magnetic_order": "ferromagnetic"}, "notes_on_the_results": {"notes": ["With 2% less and more volume (steps of 0.02 in ln V), and the shape and atoms relaxed, in the same magnetic order, the pressure changes by +4.15 and −3.78 GPa, which is a bulk modulus of 198 GPa. Each 1% of volume changes a by 0.35% and c by 0.30%.", "The integral of the spin density's size, which is 2.71 μB per atom, changes by −1.05% when squeezed and by +1.03% when stretched, so d ln m/d ln V is 0.52. The net moment changes by −0.127 and +0.123 μB per formula unit.", "The remaining notes are on the crystal's structure and ground state.", "Another structure of this formula, one from Alexandria in space group Cmmm, lies 20 meV per atom below the crystal."]}, "run_times": {"this_property": ["r²SCAN relaxation in a fixed cell, 5 runs (6 atoms, 1,152 k-points, spin-polarised): from 9 s (1 step) to 16 s (4 steps) on 16 vCPUs (AMD EPYC), summing to 64 s."]}}